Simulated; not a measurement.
{"formula": "Mg5In4Al", "space_group": "P4/mmm", "property": "electric field gradients and quadrupole couplings", "method": {"name": "r²SCAN", "program": "dft", "known_error": "In our tests on 74 crystals, 83 quadrupole couplings of various elements lay typically 10% from the measured ones, and within 25% four times in five, though small ones can be far off."}, "notes": ["The gradients are for atoms at rest. Vzz is the tensor's principal value of largest size. A coupling is the size of eQVzz/h, for the isotope's tabulated quadrupole moment Q (Stone, IAEA, INDC(NDS)-0833, 2021). A site's number counts its element's sites in the structure's order.", "Spin–orbit coupling is left out, which can move the gradients at and beside In. In our tests it moved some heavy elements' by next to nothing, and Bi's in Bi₂Se₃ by over half."], "caution": "Some of these results are doubtful; see the notes after them.", "values": {"sites": {"Mg1": {"Vzz_1e21_V_per_m2": 0.15, "asymmetry": 0.0, "isotope": "25Mg", "quadrupole_coupling_size_MHz": 0.732, "highest_NQR_line_MHz": 0.22}, "Mg2": {"Vzz_1e21_V_per_m2": 0.07, "asymmetry": 0.0, "isotope": "25Mg", "quadrupole_coupling_size_MHz": 0.345, "highest_NQR_line_MHz": 0.103}, "Mg3": {"Vzz_1e21_V_per_m2": -0.07, "asymmetry": 0.0, "isotope": "25Mg", "quadrupole_coupling_size_MHz": 0.329, "highest_NQR_line_MHz": 0.099}, "In1": {"Vzz_1e21_V_per_m2": -0.59, "asymmetry": 0.0, "isotope": "115In", "quadrupole_coupling_size_MHz": 11.0, "highest_NQR_line_MHz": 1.83}, "In2": {"Vzz_1e21_V_per_m2": -1.08, "asymmetry": 0.0, "isotope": "115In", "quadrupole_coupling_size_MHz": 20.1, "highest_NQR_line_MHz": 3.35}, "Al": {"Vzz_1e21_V_per_m2": 0.21, "asymmetry": 0.0, "Vzz_axis": "along c", "isotope": "27Al", "quadrupole_coupling_size_MHz": 0.749, "highest_NQR_line_MHz": 0.225}}}, "structure": {"cell": {"a": 3.506, "c": 17.916}, "sites": [["Mg", "1a", 0, 0, 0], ["Mg", "2g", 0, 0, 0.2093], ["Mg", "2g", 0, 0, 0.4125], ["In", "2h", 0.5, 0.5, 0.1047], ["In", "2h", 0.5, 0.5, 0.3126], ["Al", "1d", 0.5, 0.5, 0.5]], "relaxed_in": "r²SCAN", "starting_structure": "a calculated one from the Alexandria database"}, "ground_state": {"method": "r²SCAN", "program": "dft", "energy_above_hull_meV_per_atom": 60, "magnetic_order": "none"}, "notes_on_the_results": {"notes": ["At Al, a coarser mesh of k-points changes the gradient by 19%.", "By Löwdin's projections, Al's p orbital along the axis of Vzz holds 0.89 electrons, and the two across it 0.95 each on average. These counts move charge from anions to cations, so they compare only between sites with like neighbours, and to about 0.03 electron. In our tests an imbalance of under 0.2 electron followed the gradient poorly.", "At Mg1, Mg2, Mg3, In1 and In2, a coarser mesh of k-points may change the gradient by up to a quarter, or by 0.04 × 10²¹ V/m² where it is small.", "The remaining notes are on the crystal's structure and ground state.", "Started from a learned potential's guess instead, DFT relaxes the crystal into another form, with space group P4/mmm and 21.92 Å³ per atom, which is 39 meV per atom lower, and which the energy above the hull doesn't count."]}, "run_times": {"this_property": ["r²SCAN single point with electric field gradients, 2 runs (10 atoms): 8 s (900 k-points) and 10 s (1,734 k-points) on 16 vCPUs (AMD EPYC).", "r²SCAN single point (10 atoms, 392 k-points): 24 s on 4 vCPUs (AMD EPYC).", "Together these used 6.4 vCPU-minutes."]}}